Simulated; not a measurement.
{"formula": "ScNpO4", "space_group": "Cmmm", "property": "band gap", "method": {"name": "HSE06, without phonons or spin–orbit coupling", "program": "dft", "known_error": "We have no test on such magnets, and in our tests on four magnetic dioxides of actinides HSE06 missed the measured gap by 0.3 eV on average."}, "notes": ["Whether the gap is direct is judged in the zone of the magnetic cell, which is twice as large as the crystal's primitive cell and folds its bands.", "Spin–orbit coupling, which is left out, splits a partly filled f shell, and may change this gap markedly.", "The remaining notes are on the crystal's structure and ground state.", "A partly filled 5f shell has several states in r²SCAN, and a calculation can end in one that is up to 0.1 eV per atom above the lowest, with another gap and another ranking of the magnetic orders.", "The ground state's moments on neptunium are the spins alone, without the orbital moments that spin–orbit coupling brings. The real moments on neptunium, and their order, may be quite different, or they may vanish.", "r²SCAN puts the filled 5f levels of neptunium too high and the empty ones too low, so the real gap may be much wider than r²SCAN's, as it was by 1.5 to 2 eV in our tests of three dioxides.", "r²SCAN can choose the wrong magnetic order, or give one to a crystal that really has none."], "caution": "The crystal's structure or ground state is in some doubt; see the notes after the results.", "structure": {"cell": {"a": 6.733, "b": 6.845, "c": 3.452}, "sites": [["Sc", "2a", 0, 0, 0], ["Np", "2c", 0.5, 0, 0.5], ["O", "4h", 0.1952, 0, 0.5], ["O", "4i", 0, 0.3031, 0]], "relaxed_in": "r²SCAN", "starting_structure": "a calculated one from the Alexandria database"}, "values": {"band_gap_eV": 3.19, "gap_type": "indirect", "least_direct_gap_eV": 3.27, "band_gap_with_spin_orbit_eV": null}, "ground_state": {"method": "r²SCAN", "program": "dft", "energy_above_hull_meV_per_atom": 45, "band_gap_eV": 1.02, "band_gap_with_spin_orbit_eV": 0.89, "magnetic_order": "antiferromagnetic"}, "notes_on_the_results": {"notes": ["HSE06 with spin–orbit coupling isn't set up here for magnets. The change that the coupling makes in r²SCAN would leave a gap of 3.06 eV, but what it does to this partly filled shell there needn't hold in HSE06.", "The remaining notes are on the crystal's structure and ground state.", "In its magnetic order, a distortion strains the crystal by up to 1.0% and shifts atoms by up to 0.05 Å, which is averaged out in the structure that is given."]}, "run_times": {"this_property": ["HSE06 single point with band energies, 2 runs (12 atoms, 50 k-points, bands at 9 k-points, spin-polarised): 5.9 to 16 min each on 16 vCPUs (Intel Xeon).", "PBEsol+U single point, 2 runs (12 atoms, 18 k-points, spin-polarised): 13 to 21 s each on 4 vCPUs (Intel Xeon).", "PBEsol+U search for the lowest filling of the orbitals (12 atoms, 18 k-points, spin-polarised, light settings): 2.4 min on 4 vCPUs (Intel Xeon).", "Together these used 6.1 vCPU-hours."]}}